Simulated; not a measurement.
{"film": "amorphous In–W oxide (In:W = 14:1)", "defect": "one added H", "series": "Added H atoms in amorphous In–W oxide (In:W = 14:1), from site to site", "method": "Plane-wave PAW DFT in our DFT code, at the one k-point (¼, ¼, ¼) and at the film's own fixed lattice. r²SCAN found the structures, with the middle of a smooth cutoff at 330 eV in the searches and then at 540 eV. HSE06, DD-PBE0 and HISS are single points at those structures, at 510 eV. DD-PBE0 has 1/ε∞ = 0.24 of exact exchange, by the film's calculated ε∞, and HISS is a double range-separated hybrid. An even number of electrons was relaxed without spin, and then tested for a lower magnetic state in r²SCAN, but in the hybrids' single points only at saddles with a narrow gap, and where W has about a fifth or more of r²SCAN's highest filled level. \"HSE06, relaxed\" is no single point, but has each structure converged again in HSE06. At each charge DFT relaxed starting structures about the site, and for a full shell that stayed there a learned potential proposed more. The lowest form at the site was taken, which needn't be the lowest in the cell. Where hops were searched, it then settled, step by step, into any lower minimum that it reaches with its electrons kept, either over less than 0.2 eV or, if that minimum is no hop away, by a way no higher than its lowest hop. Values are for the settled form unless they say otherwise. No search was made for single electrons on one or two W ions, which r²SCAN may not hold. H was searched throughout one sphere, of radius 3.5 Å about an O, so its forms lie at different places. At +1 it's a hydroxyl. At −1 it was searched as H⁻ on metal, and separately as a hydroxyl beside two electrons that metals trap within 4.2 Å of the H, and a level takes the lower of those in each method unless it says otherwise. That second search mostly began by drawing two metals together as the O between them made way, or by making room for a lone pair on any Sn, Sb or Ge. It had no learned potential, hops or settling, so how fast its form arises is unknown, and charge 0 wasn't started from it. A hop moves an O or H by over 1.5 Å to another site, or changes what an H is bonded to. It keeps any trapped electrons at every minimum and saddle on its way, and in r²SCAN has a barrier back of at least 0.15 eV. Its barrier is r²SCAN's highest saddle over the start, with no zero-point energy or correction for images. Where it has several, those within 0.1 eV of that one were tested too, and some lower ones, as where its prefactor is large. Its rate adds the waiting time over any of them that lengthens the wait by a quarter or more in some method. An untested one may still be the slowest. A rate is along that one way, and counts no time in any minimum but the start. A hop's end may fall further. A single hop may be undone, so these aren't the activation energies of diffusion. Climbing-image nudged elastic bands (NEBs) ran towards the likeliest neighbouring minima. A saddle was sought at each hump, and any that converged was relaxed down both sides, until saddles, or NEBs with no hump, joined the two ends, or a few rounds had run. The lowest hops found are given, with each sort of end in turn. Rates are from harmonic transition-state theory with quantum modes and no thermal expansion, times Skodje and Truhlar's tunnelling factor for a parabolic barrier. A prefactor is one saddle's rate divided by exp(−barrier/kT), so it includes the zero-point energy, which the barrier leaves out. Every method's rate has r²SCAN's prefactor, in which any other mode within 15 cm⁻¹ of zero counts as 15. The modes are the whole cell's, at the lower cutoff. Structures and charges are r²SCAN's. A metal counts as bonded to O and to H within 2.65 and 2.45 Å for In and 2.55 and 2.25 Å for W. A bond to O is broken or made if it passes that by 0.15 Å on both sides. Coordinates are in Å from the O, the vacant site, the H or the middle of two H.", "film's_making": "The film is modelled by 6 cubic and periodic cells of 156 atoms, with no surface and no hydrogen of their own. They're fully oxidised (In at +3, W at +6), so no cation dopes them, and they have no carriers. A learned potential cooled each from a melt, at 30 K/ps from 1,900 to 700 K, at no pressure. Its cations began mixed at random, and cells so small can't show whether they would separate. 1 more of this film's cells was dropped for beginning to crystallise. r²SCAN relaxed the cells to zero pressure, though a cube keeps a shear stress, mostly of 1 to 2 GPa, and aged them: it put a vacancy (neutral, and +2) or a proton at each O, or a hydride beside each metal atom, relaxed, undid that and relaxed again, and kept forms that were over 0.04 eV lower with no O–O or metal–metal bond. A wider search can still find lower ones. A sputtered or ALD film isn't made so, and its structure may differ.", "known_errors": "A random sample of defects was repeated, across some tens of amorphous oxides of In or Sn with various other cations. At the same structures, 55 r²SCAN barriers differed in VASP by 0.04 eV (root mean square; 5% of their mean). Against the RPA at the same structures, 227 barriers differed by 14% of their mean in r²SCAN, 8% in HSE06, 7% in DD-PBE0 and 18% in HISS (root mean squares). On average r²SCAN's were 7% lower, and HISS's 7% higher. The following tests are of the same methods in amorphous In–Ga–Zn oxides, and not in this film. At 34 sites r²SCAN's search was repeated with twice the effort and another seed. Of their 50 lowest barriers, 37 stayed within 0.05 eV. The rest moved by a median of 24%, and three several-fold, mostly as the defect began in another form. At the full cutoff and with opposite finite differences, 12 hops' r²SCAN prefactors moved by 0.08 of a decade (root mean square; 20%), but the harmonic approximation itself wasn't tested. Converged again in cells eight times as large, in r²SCAN at the lower cutoff, 61 barriers moved by 0.10 eV (root mean square; 12% of their mean), and most where the defect rearranges the film widely. Nine more had saddles whose filled level lay over r²SCAN's conduction edge or within 0.3 eV of it, and at least four of those ionised. Even with their electrons kept at the defect, the nine fell by 25% on average (17% in HSE06 at those structures), and two by over 75%. ", "lab_check": "Nothing that this method gives for defects in this film has been checked against measurements. Against six measured amorphous oxides with Sn or Mg, HSE06's gaps were on average 31% too narrow, and HISS's and DD-PBE0's 12 and 15% off (root mean squares). What follows is of the same method in oxides of In, Ga and Zn alone. We found no measurement of single hops in a film, or of H⁻'s, so only H⁺'s long-range diffusion was tested. For H⁺ in crystalline In₂O₃, HSE06's diffusivity at 450 °C was 6 times the measured one, within our bar of 30 times, but its activation energy was 44% (0.21 eV) too high, which misses our bar of 25%. In amorphous InGaZnO₄, HSE06's diffusivity (a geometric mean of eight cells) was off from four measured ones by a factor of 12 (from the logarithms' root mean square), within the bar of 30, being about 12 times too low at 100 °C and 19 times too high at 400. Its activation energy was 54% (0.44 eV) over the slope through those four, which misses the bar of 25%, and the other methods' were 46 to 68% over. The search was widened after the first comparison, in which HSE06 had a factor of 14 and 61%. The four are from one study, by way of a later paper's figure, of films rich in H whose ratio we took to be 1:1:1, and don't lie on one line: deuterium's slope up to 200 °C is 0.89 eV, and H's from 300 °C is 1.29. In crystalline ZnO, where we set no bar as measured slopes disagree, HSE06's diffusivity at 300 °C was about 85 times two measured ones, which traps may lower. Models of films' anneals and transistors' drift that were built on like calculations have missed their tests against measurements.", "cell": {"atoms": "In56 W4 O96", "side_Å": 12.61, "film's_density_g/cm³": 7.04}, "site": "cell 5, site 113, an O that was chosen at random, apart from its cell's others", "charges": [{"charge": "+1", "start": {"hydrogen_is": "a hydroxyl", "hydrogen": [{"nearest_O_Å": 1.011, "next_O_Å": 1.62, "between_those_O_Å": 2.62, "nearest_O's_metals": "In at 2.21 Å (6 O), In at 2.29 Å (5 O), In at 2.31 Å (6 O)", "Bader_charge_e": 0.62}]}, "search": "28 relaxations at neighbouring places, 61 NEBs and 77 saddles", "hops": [{"hop": "the proton moves to another O", "saddles_on_the_way": 1, "H_moves_Å": [2.95], "film's_change": {"furthest_move": "O by 1.08 Å", "move_over_0.5_Å": "2 O and 1 In", "bonds_broken": "3 In–O", "bonds_made": "2 In–O"}, "saddle": {"its_unstable_mode_moves_most": "H", "hydrogen": [{"nearest_O_Å": 1.219, "next_O_Å": 1.22, "between_those_O_Å": 2.43, "nearest_O's_metals": "In at 2.16 Å (6 O), W at 2.20 Å (6 O), In at 2.24 Å (5 O)", "Bader_charge_e": 0.59}], "atoms_within_3.5_Å_of_the_moving_H_xyz": "H 0.00 0.00 0.00; O -0.51 1.05 0.36; O 0.62 -1.02 -0.25; In 0.90 -1.01 1.95; In 2.23 0.31 -0.93; In -2.40 0.10 0.76; In -0.98 1.68 -1.74; O -1.25 -0.92 2.28; O 1.11 1.90 -1.80; O -2.23 -1.98 -0.35; O 1.84 2.24 0.89; O -2.67 0.52 -1.36; O 2.91 -0.28 0.94; W 0.23 2.46 1.88; In -0.45 -3.09 -0.34; O 1.25 0.88 2.89", "imaginary_wavenumber_cm⁻¹": 900}, "end": {"hydrogen_is": "a hydroxyl", "hydrogen": [{"nearest_O_Å": 0.988, "next_O_Å": 1.77, "between_those_O_Å": 2.74, "nearest_O's_metals": "In at 2.19 Å (6 O), W at 2.23 Å (6 O), In at 2.29 Å (5 O)", "Bader_charge_e": 0.58}]}, "end_over_the_start_eV": {"r²SCAN": 0.82, "HSE06": 0.88, "DD-PBE0": 0.87, "HISS": 0.91, "HSE06, relaxed": 0.89}, "barrier_eV": {"r²SCAN": 0.98, "HSE06": 1.01, "DD-PBE0": 1.02, "HISS": 1.07, "HSE06, relaxed": 1.03}, "barrier's_range_across_methods": {"eV": 0.1, "percent_of_their_mean": 10}, "zero-point_change_eV": -0.1, "rates": {"100 °C": {"prefactor_THz": 43.0, "log10_of_the_rate_per_second": {"r²SCAN": 0.5, "HSE06": -0.1, "DD-PBE0": -0.1, "HISS": -0.9, "HSE06, relaxed": -0.3}, "range_in_decades": 1.3, "H's_rate_over_D's": 3.3}, "250 °C": {"prefactor_THz": 16.0, "log10_of_the_rate_per_second": {"r²SCAN": 3.8, "HSE06": 3.4, "DD-PBE0": 3.4, "HISS": 2.8, "HSE06, relaxed": 3.3}, "range_in_decades": 1.0, "H's_rate_over_D's": 2.4}, "400 °C": {"prefactor_THz": 9.5, "log10_of_the_rate_per_second": {"r²SCAN": 5.7, "HSE06": 5.4, "DD-PBE0": 5.4, "HISS": 4.9, "HSE06, relaxed": 5.3}, "range_in_decades": 0.7, "H's_rate_over_D's": 2.0}}}, {"hop": "the proton moves to another O", "saddles_on_the_way": 2, "H_moves_Å": [3.11], "film's_change": {"furthest_move": "In by 1.24 Å", "move_over_0.5_Å": "3 In", "bonds_broken": "3 In–O", "bonds_made": "5 In–O"}, "saddle": {"its_unstable_mode_moves_most": "H", "hydrogen": [{"nearest_O_Å": 1.204, "next_O_Å": 1.27, "between_those_O_Å": 2.43, "nearest_O's_metals": "In at 2.14 Å (6 O), In at 2.21 Å (6 O), In at 2.30 Å (6 O)", "Bader_charge_e": 0.58}], "atoms_within_3.5_Å_of_the_moving_H_xyz": "H 0.00 0.00 0.00; O -0.15 -1.19 -0.06; O -0.03 1.21 -0.39; In 0.15 -0.35 -2.08; In -0.41 1.82 1.75; In -2.08 -1.35 0.83; O -2.06 0.54 1.93; O 2.15 0.31 -1.98; O 1.66 1.90 1.61; In 1.78 2.28 -1.02; O -3.02 -0.07 -0.65; In 2.46 0.10 2.26; O 1.15 -2.28 -2.24; O -1.72 -0.30 -2.95; In 0.03 -3.38 -0.73", "imaginary_wavenumber_cm⁻¹": 1102}, "end": {"hydrogen_is": "a hydroxyl", "hydrogen": [{"nearest_O_Å": 0.969, "next_O_Å": 2.28, "between_those_O_Å": 2.83, "nearest_O's_metals": "In at 2.18 Å (5 O), In at 2.22 Å (6 O)", "Bader_charge_e": 0.57}]}, "end_over_the_start_eV": {"r²SCAN": 0.19, "HSE06": 0.11, "DD-PBE0": 0.12, "HISS": 0.04, "HSE06, relaxed": 0.11}, "barrier_eV": {"r²SCAN": 1.09, "HSE06": 1.22, "DD-PBE0": 1.21, "HISS": 1.36, "HSE06, relaxed": 1.24}, "barrier's_range_across_methods": {"eV": 0.28, "percent_of_their_mean": 23}, "zero-point_change_eV": -0.16, "rates": {"100 °C": {"prefactor_THz": 1700.0, "log10_of_the_rate_per_second": {"r²SCAN": 0.6, "HSE06": -1.2, "DD-PBE0": -1.2, "HISS": -3.2, "HSE06, relaxed": -1.5}, "range_in_decades": 3.8, "H's_rate_over_D's": 5.2}, "250 °C": {"prefactor_THz": 380.0, "log10_of_the_rate_per_second": {"r²SCAN": 4.1, "HSE06": 2.9, "DD-PBE0": 2.9, "HISS": 1.4, "HSE06, relaxed": 2.7}, "range_in_decades": 2.7, "H's_rate_over_D's": 2.9}, "400 °C": {"prefactor_THz": 190.0, "log10_of_the_rate_per_second": {"r²SCAN": 6.1, "HSE06": 5.2, "DD-PBE0": 5.2, "HISS": 4.1, "HSE06, relaxed": 5.0}, "range_in_decades": 2.1, "H's_rate_over_D's": 2.3}}}, {"hop": "the proton moves to another O", "saddles_on_the_way": 1, "H_moves_Å": [2.66], "film's_change": {"furthest_move": "O by 0.62 Å", "move_over_0.5_Å": "2 O and 1 In", "bonds_broken": "2 In–O"}, "saddle": {"its_unstable_mode_moves_most": "H", "hydrogen": [{"nearest_O_Å": 1.19, "next_O_Å": 1.31, "between_those_O_Å": 2.44, "nearest_O's_metals": "In at 2.12 Å (5 O), In at 2.34 Å (6 O), In at 2.37 Å (6 O)", "Bader_charge_e": 0.59}], "atoms_within_3.5_Å_of_the_moving_H_xyz": "H 0.00 0.00 0.00; O 1.18 -0.11 0.07; O -1.24 -0.34 0.26; In 0.00 -2.07 0.55; O -0.43 0.15 -2.57; O 0.14 2.33 1.33; In 2.01 1.84 -0.12; In -2.28 0.14 -1.62; In 1.02 0.62 2.66; In -2.00 1.70 1.53; O 0.75 -2.57 -1.45; O 0.49 -1.53 2.60; O -2.30 2.06 -0.54; In 2.66 -1.76 -0.77; O -1.09 0.63 3.10", "imaginary_wavenumber_cm⁻¹": 1094}, "end": {"hydrogen_is": "a hydroxyl", "hydrogen": [{"nearest_O_Å": 0.974, "next_O_Å": 1.84, "between_those_O_Å": 2.61, "nearest_O's_metals": "In at 2.17 Å (6 O), In at 2.38 Å (6 O), In at 2.50 Å (6 O)", "Bader_charge_e": 0.57}]}, "end_over_the_start_eV": {"r²SCAN": 0.36, "HSE06": 0.24, "DD-PBE0": 0.25, "HISS": 0.08, "HSE06, relaxed": 0.24}, "barrier_eV": {"r²SCAN": 1.11, "HSE06": 1.15, "DD-PBE0": 1.16, "HISS": 1.23, "HSE06, relaxed": 1.14}, "barrier's_range_across_methods": {"eV": 0.12, "percent_of_their_mean": 11}, "zero-point_change_eV": -0.12, "rates": {"100 °C": {"prefactor_THz": 1400.0, "log10_of_the_rate_per_second": {"r²SCAN": 0.2, "HSE06": -0.4, "DD-PBE0": -0.5, "HISS": -1.4, "HSE06, relaxed": -0.2}, "range_in_decades": 1.6, "H's_rate_over_D's": 5.0}, "250 °C": {"prefactor_THz": 380.0, "log10_of_the_rate_per_second": {"r²SCAN": 3.9, "HSE06": 3.5, "DD-PBE0": 3.4, "HISS": 2.7, "HSE06, relaxed": 3.6}, "range_in_decades": 1.2, "H's_rate_over_D's": 2.9}, "400 °C": {"prefactor_THz": 210.0, "log10_of_the_rate_per_second": {"r²SCAN": 6.0, "HSE06": 5.7, "DD-PBE0": 5.7, "HISS": 5.1, "HSE06, relaxed": 5.8}, "range_in_decades": 0.9, "H's_rate_over_D's": 2.2}}}], "notes": ["It also shifts to and from a neighbouring place, over less than 0.2 eV and with too low a barrier back to count as a hop."]}, {"charge": "−1", "start": {"hydrogen_is": "H on metal", "hydrogen": [{"nearest_O_Å": 2.196, "its_metals": "In at 1.80 Å (4 O), In at 2.07 Å (5 O)", "Bader_charge_e": -0.38}]}, "search": "43 relaxations at neighbouring places, 18 NEBs and 26 saddles", "ionising": "It can give electrons to the conduction band, as it becomes a hydroxyl. In r²SCAN the lowest such way found has its top 0.27 eV over the start. That is only an upper bound, and has no rate, since the band lies well over its true edge at this k-point. That way is lower than any hop that was found at this charge, so in r²SCAN it would probably ionise first.", "hops": [{"hop": "H moves among the metals", "saddles_on_the_way": 1, "H_moves_Å": [2.31], "film's_change": {"furthest_move": "O by 0.73 Å", "move_over_0.5_Å": "2 O", "bonds_broken": "1 In–O"}, "saddle": {"its_unstable_mode_moves_most": "H", "hydrogen": [{"nearest_O_Å": 2.153, "its_metals": "In at 1.83 Å (4 O), In at 2.44 Å (5 O)", "Bader_charge_e": -0.42}], "atoms_within_3.5_Å_of_the_moving_H_xyz": "H 0.00 0.00 0.00; In 1.69 0.09 -0.69; O -0.76 1.73 1.02; O 1.30 -1.94 -0.22; In -0.97 1.88 -1.22; In 0.89 -0.81 2.33; O 1.11 2.08 -1.30; In -2.39 0.33 1.21; O -2.17 -1.86 0.08; O -2.64 0.68 -0.88; O 2.75 -0.15 1.17; O -1.25 -0.66 2.69; In -0.42 -3.07 0.03; O -0.67 -1.28 -2.80; O 1.78 2.59 1.47; In -2.59 -1.22 -1.97", "imaginary_wavenumber_cm⁻¹": 400}, "end": {"hydrogen_is": "H on metal", "hydrogen": [{"nearest_O_Å": 2.194, "its_metals": "In at 1.78 Å (4 O), In at 2.01 Å (4 O)", "Bader_charge_e": -0.4}]}, "end_over_the_start_eV": {"r²SCAN": 0.14, "HSE06": 0.03, "DD-PBE0": 0.04, "HISS": -0.05, "HSE06, relaxed": 0.03}, "barrier_eV": {"r²SCAN": 0.51, "HSE06": 0.45, "DD-PBE0": 0.46, "HISS": 0.43, "HSE06, relaxed": 0.44}, "barrier's_range_across_methods": {"eV": 0.08, "percent_of_their_mean": 17}, "zero-point_change_eV": -0.01, "rates": {"100 °C": {"prefactor_THz": 1.8, "log10_of_the_rate_per_second": {"r²SCAN": 5.3, "HSE06": 6.1, "DD-PBE0": 6.1, "HISS": 6.4, "HSE06, relaxed": 6.3}, "range_in_decades": 1.0, "H's_rate_over_D's": 1.6}, "250 °C": {"prefactor_THz": 1.6, "log10_of_the_rate_per_second": {"r²SCAN": 7.3, "HSE06": 7.8, "DD-PBE0": 7.8, "HISS": 8.0, "HSE06, relaxed": 8.0}, "range_in_decades": 0.7, "H's_rate_over_D's": 1.5}, "400 °C": {"prefactor_THz": 1.5, "log10_of_the_rate_per_second": {"r²SCAN": 8.4, "HSE06": 8.8, "DD-PBE0": 8.8, "HISS": 8.9, "HSE06, relaxed": 8.9}, "range_in_decades": 0.6, "H's_rate_over_D's": 1.4}}}], "notes": ["It also shifts to and from a neighbouring place, over less than 0.2 eV and with too low a barrier back to count as a hop."]}], "note_on_the_runs": "A run of rough relaxations has up to four, with the time of all and the steps of the longest.", "run_times": ["rough r²SCAN relaxations of a search, in our DFT code, 21 runs (157 atoms): 100 to 1,993 s each on 4 vCPUs (AMD EPYC, Intel Xeon).", "rough r²SCAN bands, with their saddles and descents, in our DFT code, 79 runs (157 atoms): 331 to 6,488 s each on 4 vCPUs (AMD EPYC, Intel Xeon).", "r²SCAN saddle search and single point, in our DFT code, 5 runs (157 atoms): 535 to 828 s each on 8 vCPUs (Intel Xeon).", "single points in HSE06, DD-PBE0, HISS, with the search for lower states, in our DFT code, 8 runs (157 atoms): 46 to 69 s each on one H100.", "HSE06 saddle search and single point, in our DFT code, 4 runs (157 atoms): 30 to 49 s each on one H100.", "r²SCAN relaxation and single point, in our DFT code, 4 runs (157 atoms): 333 to 814 s each on 8 vCPUs (Intel Xeon).", "HSE06 relaxation and single point, in our DFT code, 4 runs (157 atoms): 27 to 29 s each on one H100.", "the whole cell's rough r²SCAN force constants, by finite differences, in our DFT code, 6 runs (157 atoms): 167 to 246 s each on one H100."]}